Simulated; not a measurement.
{"subject": "Segregation of Al in place of Ni to the coincidence interface of Pnma NiSi(010) with Ta-terminated WC-type TaN(0001)", "series": ["Guests in place of Ni at the coincidence interface of Pnma NiSi(010) with Ta-terminated WC-type TaN(0001), in which the guest changes", "Al in place of Ni at the interfaces of NiSi (MnP type), in which the other material or the faces that meet changes"], "method": "Plane-wave PAW r²SCAN, at a cutoff of 510 eV, with no spin–orbit coupling, zero-point energy or entropy. The periodic cell has 277 sites and one guest for every 1.42 nm² of the interface, 7.6 Å from its images. Its size is fixed, and its second interface, whose atoms are held, is 12.4 Å away across the NiSi. The learned potential PET-MAD proposed forms at the interface from 97 starts. r²SCAN relaxed 7 of those forms, mostly the likeliest to be lowest. The perfect crystal, in a cell of 96 sites, was searched likewise. Throughout, the perfect crystal included, the guest replaces one Ni atom. It may prefer another sort of site, which isn't compared here. A guest beside a vacancy wasn't tried, and a large one may lie lower there. Nor was it tried on the sites of the TaN or inside that, where it may lie lower. Relaxations ran to 0.015 eV/Å, looser than the program's default, on 3 k-points with a Gaussian smearing of 0.25 eV. Each energy is a single point on 19 k-points, at a smearing of 0.15 eV, with a search for lower electronic states, extrapolated to no smearing. In those the program solves a few k-points and interpolates to the rest, which isn't its default, and the search's trials take a coarser mesh. The other cells' meshes are about as dense. The other methods are such single points on r²SCAN's lowest structures, scaled to their own volume of NiSi: PBEsol (480 eV, lengths × 0.9978) and RPBE (480 eV, lengths × 1.0162). Neighbours are an element's atoms up to 1.25 times as far as its nearest. A segregation energy is a form's energy less that of the guest's lowest form in the perfect crystal, so a negative one means that the interface binds it. Whether the guest would dissolve or precipitate isn't tested.", "known_errors": "In our tests on 6 cases at interfaces, twice the area moved the lowest segregation energy by 0.04 eV on average (8% of the mean size, and at most 0.11 eV), and the change in the work of separation by 0.07 eV on average (8% of the mean size, and at most 0.18 eV). Harder searches on other potentials found a form over 0.05 eV lower, in the bulk or at the interface, in none of 20 random cases, and on the faces in 4 of 20. None of those tests had a compound wire or SiO2. ", "lab_check": "Too few measurements could be compared to pass or fail our segregation energies at interfaces. Against the only one, a loosely measured enthalpy at Al's interface with Al₂O₃, r²SCAN bound the guest too weakly, by 57% of the measured size.", "clean_interface": {"method": "r²SCAN", "surface_cells_of_wire_and_partner": [5, 19], "angle_between_their_shortest_lattice_vectors_deg": 7.4, "wire_strain_percent": 0, "partner_principal_strains_percent": [3.5, -3.0], "wire_thickness_A": 12.4, "partner_thickness_A": 10.9, "wire_atoms_in_a_full_layer": 20, "wire_atoms_added_at_the_interface": 4, "wires_outer_layers": [{"atoms": 24, "spacing_from_the_partners_first_layer_A": 2.2}], "pairs_across_the_interface": {"Ni-N": {"shortest_A": 3.49}, "Ni-Ta": {"shortest_A": 2.49, "within_3.53_A": {"pairs_per_nm2": 27.4, "mean_A": 2.88}}, "Si-N": {"shortest_A": 3.63}, "Si-Ta": {"shortest_A": 2.53, "within_3.37_A": {"pairs_per_nm2": 25.3, "mean_A": 2.79}}}, "work_of_separation_J_m2": 4.55, "parted_face": "The faces keep the interface's own arrangement or number of atoms, so they aren't both perfect.", "work_of_adhesion_against_a_perfect_face_J_m2": 4.51, "work_of_parting_one_layer_within_the_wire_J_m2": 3.08, "found_by": "learned potentials' searches over translations and the number of the wire's formula units, with the lowest forms relaxed in r²SCAN. The orientation and termination were chosen, and the interface was kept sharp.", "antisites": "The clean interface already has Si near a site of the crystal's Ni (1.1 Å from the plane). Sites here are named by their atoms in the clean cell. So a guest or vacancy in such an atom's place is really on the other sublattice, and its binding includes that antisite's removal, while the other element in its place restores the crystal's order."}, "in_the_perfect_crystal": [{"form": "in place of Ni", "r²SCAN": {"site_without_the_guest": {"neighbours": "6 Si at a mean 2.34 Å and 4 Ni at a mean 2.67 Å", "Voronoi_volume_A3": 11.5}, "guest_to_neighbours_A": {"Si": [2.42, 2.5, 2.5, 2.51, 2.51, 2.54], "Ni": [2.54, 2.61, 2.61, 2.66]}, "guest_Voronoi_volume_A3": 12.9, "largest_move_of_the_host_A": 0.18, "guest_Bader_charge_e": 2.12}}], "at_the_interface": [{"form": "in place of Ni, 1.2 Å from the plane (the roomiest site)", "such_places_per_nm2": 0.7, "r²SCAN": {"site_without_the_guest": {"neighbours": "4 Si at a mean 2.39 Å, 3 Ni at a mean 2.58 Å and 3 Ta at a mean 2.85 Å", "Voronoi_volume_A3": 13.2}, "guest_to_neighbours_A": {"Ni": [2.35, 2.52, 2.69], "Si": [2.55, 2.56, 2.61, 2.7, 3.13], "Ta": [2.79, 2.89, 2.95]}, "guest_Voronoi_volume_A3": 14.4, "largest_move_of_the_host_A": 0.25, "guest_Bader_charge_e": 1.57, "segregation_energy_eV": -1.85}}, {"form": "in place of Ni, 1.1 Å from the plane", "such_places_per_nm2": 0.7, "r²SCAN": {"site_without_the_guest": {"neighbours": "3 Si at a mean 2.31 Å, 3 Ni at a mean 2.52 Å and 3 Ta at a mean 2.80 Å", "Voronoi_volume_A3": 12.6}, "guest_to_neighbours_A": {"Ni": [2.39, 2.41, 2.54], "Si": [2.49, 2.6, 2.64, 2.99], "Ta": [2.73, 2.78, 3.37, 3.4]}, "guest_Voronoi_volume_A3": 14.3, "largest_move_of_the_host_A": 0.5, "guest_Bader_charge_e": 1.63, "segregation_energy_eV": -1.83}}, {"form": "in place of Ni, 1.2 Å from the plane", "such_places_per_nm2": 0.7, "r²SCAN": {"site_without_the_guest": {"neighbours": "5 Si at a mean 2.42 Å, 3 Ni at a mean 2.63 Å and 3 Ta at a mean 2.95 Å", "Voronoi_volume_A3": 12.7}, "guest_to_neighbours_A": {"Ni": [2.45, 2.52, 2.86], "Si": [2.56, 2.59, 2.65, 2.75, 2.83], "Ta": [2.68, 2.82, 3.17]}, "guest_Voronoi_volume_A3": 14.7, "largest_move_of_the_host_A": 0.49, "guest_Bader_charge_e": 1.52, "segregation_energy_eV": -1.51}}, {"form": "in place of Ni, 1.3 Å from the plane", "such_places_per_nm2": 0.7, "r²SCAN": {"site_without_the_guest": {"neighbours": "5 Si at a mean 2.42 Å, 3 Ni at a mean 2.67 Å and 3 Ta at a mean 2.92 Å", "Voronoi_volume_A3": 12.9}, "guest_to_neighbours_A": {"Ni": [2.49, 2.57, 2.63], "Si": [2.54, 2.67, 2.72, 2.75, 2.75, 2.89], "Ta": [2.8, 2.85, 2.89]}, "guest_Voronoi_volume_A3": 14.3, "largest_move_of_the_host_A": 0.47, "guest_Bader_charge_e": 1.55, "segregation_energy_eV": -1.35}}, {"form": "in place of Ni, 1.1 Å from the plane", "such_places_per_nm2": 0.7, "r²SCAN": {"site_without_the_guest": {"neighbours": "3 Si at a mean 2.21 Å, 4 Ni at a mean 2.56 Å and 2 Ta at a mean 2.54 Å", "Voronoi_volume_A3": 11.6}, "guest_off_that_site_A": 1.13, "guest_to_neighbours_A": {"Ni": [2.4, 2.44, 2.54, 2.83], "Si": [2.56, 2.64, 2.66, 2.7], "Ta": [2.7, 2.72, 3.07]}, "guest_Voronoi_volume_A3": 13.9, "largest_move_of_the_host_A": 1.58, "guest_Bader_charge_e": 1.49, "segregation_energy_eV": -1.24}}, {"form": "in place of Ni, 1.1 Å from the plane", "such_places_per_nm2": 0.7, "r²SCAN": {"site_without_the_guest": {"neighbours": "4 Si at a mean 2.35 Å, 3 Ni at a mean 2.57 Å and 3 Ta at a mean 2.85 Å", "Voronoi_volume_A3": 12.5}, "guest_to_neighbours_A": {"Ni": [2.36, 2.51, 2.87], "Si": [2.45, 2.6, 2.64, 2.65], "Ta": [2.69, 2.76, 3.28, 3.35]}, "guest_Voronoi_volume_A3": 14.6, "largest_move_of_the_host_A": 0.63, "guest_Bader_charge_e": 1.61, "segregation_energy_eV": -1.23}}, {"form": "in place of Ni, 0.9 Å from the plane (the tightest site)", "such_places_per_nm2": 0.7, "r²SCAN": {"site_without_the_guest": {"neighbours": "3 Si at a mean 2.22 Å, 4 Ni at a mean 2.52 Å and 3 Ta at a mean 2.66 Å", "Voronoi_volume_A3": 11.2}, "guest_to_neighbours_A": {"Ni": [2.31, 2.44, 2.44, 2.53], "Si": [2.34, 2.4, 2.52], "Ta": [2.6, 2.63, 2.9]}, "guest_Voronoi_volume_A3": 12.0, "largest_move_of_the_host_A": 0.25, "guest_Bader_charge_e": 1.59, "segregation_energy_eV": -0.7}}], "lowest_form": {"segregation_energy_eV": {"r²SCAN": -1.85, "PBEsol": -1.83, "RPBE": -1.65}, "agreement": "The methods agree on the sign. In r²SCAN, PBEsol and RPBE the interface binds the guest. They span 0.20 eV, or 11% of the largest."}, "cohesion": {"method": "The cell is parted between its two materials by 13 Å of vacuum, with a dipole correction, and relaxed. The change in the work of separation is the guest's energy on the faces less that in its lowest form at the interface (Rice and Wang's measure), so a positive one strengthens it and a negative one embrittles it. This is ideal brittle parting, with no plasticity, and it matters only as far as the guest gathers there. r²SCAN relaxed 9 forms on the faces, all but one from the potential. The two materials stay joined at the cell's second interface.", "lab_check": "This sort missed its lab check, of the sign of a guest's effect on adhesion. With the guest in the lowest form that counted on either face, r²SCAN (in some cases r²SCAN+rVV10) had the right sign in 12 of 13 cases where it lowers a measured adhesion, and in 6 of 11 where it raises one (3 of 11 before we found values on oxides' faces unsound, and stopped counting them). With the guest kept on the wire's face those were 9 of 13 and 9 of 11. Most of the measurements are loose, and a bare face can be far more reactive than a real one.", "doubts": ["Some of these results are doubtful; see the notes after them."], "with_the_guest_on_the_face_of_the_wire": {"form": "in place of Ni, 0.6 Å beyond the outermost plane of the face of NiSi", "r²SCAN": {"site_without_the_guest": {"neighbours": "3 Si at a mean 2.20 Å and 4 Ni at a mean 2.52 Å"}, "guest_off_that_site_A": 0.73, "guest_to_neighbours_A": {"Ni": [2.28, 2.61], "Si": [2.4, 2.65, 2.82]}, "largest_move_of_the_host_A": 0.17, "guest_Bader_charge_e": 1.47, "change_in_work_function_eV": -0.14, "segregation_energy_eV": -2.43}, "change_in_work_of_separation_eV_per_guest": {"r²SCAN": -0.58, "PBEsol": -0.62, "RPBE": -0.42}, "at_this_coverage": {"r²SCAN": {"J_m2": -0.07, "percent_of_the_clean_work": -1.4}}, "agreement": "The methods agree on the sign. In r²SCAN, PBEsol and RPBE it lowers the work of separation of the interface. They span 0.20 eV, or 32% of the largest."}, "with_the_guest_on_the_face_of_the_other_material": {"form": "2.0 Å beyond the outermost plane of the face of TaN, with one Ni site left empty on the other face", "r²SCAN": {"site_without_the_guest": {"neighbours": "3 Si at a mean 2.20 Å and 4 Ni at a mean 2.52 Å"}, "guest_to_neighbours_A": {"Ta": [2.68, 2.7, 2.71]}, "largest_move_of_the_host_A": 0.2, "guest_Bader_charge_e": -0.07, "change_in_work_function_eV": -0.27, "segregation_energy_eV": -2.36}, "change_in_work_of_separation_eV_per_guest": {"r²SCAN": -0.51, "PBEsol": -0.33}, "at_this_coverage": {"r²SCAN": {"J_m2": -0.06, "percent_of_the_clean_work": -1.3}}}, "notes_on_the_results": {"doubts": ["In r²SCAN, on the faces, the cell without the guest is magnetic, which may be an artefact.", "The clean NiSi parts more easily within itself, so this isn't where the joint would break, and its own atoms may also gain by staying on the other face."]}}, "structure": {"about": "The lowest form at the interface, relaxed in r²SCAN, in Å, from the guest outwards. The interface is normal to z.", "cell": [[5.11, 5.57, 0.0], [-15.33, 11.14, 0.0], [-0.8, 1.39, 23.283]], "atoms": "Al 0.00 0.00 0.00; Ni -2.10 1.06 0.11; Ni -0.12 -1.79 -1.78; Si -1.78 -0.17 -1.82; Si 2.51 0.48 0.22; Si 1.28 -2.27 0.12; Ni 1.18 2.41 0.20; Si 0.91 1.65 -1.93; Ta -0.40 1.48 2.34; Ta 1.50 -0.83 2.32; Ta -1.48 -1.12 2.30; Si -1.27 -2.85 0.11; Si -1.04 3.17 0.26; Si -3.29 -0.88 0.12; Ni -0.20 0.35 -3.47; Si 3.20 -0.20 -1.95; N -0.08 -0.17 3.78; Ni 2.39 -2.44 -1.83; Ni -2.61 -2.31 -1.78; Ta 2.57 1.81 2.40; Si 1.41 -1.22 -3.52; Ni -0.05 3.81 -1.68; Ta 0.43 -3.48 2.25; Ta -3.36 1.12 2.39; Si 3.82 -1.96 0.07; Si -1.10 2.55 -3.29; Ni -2.65 3.07 -1.59; Ni 2.33 1.04 -3.60; Si 0.69 -4.00 -1.88; Ni -2.80 1.05 -3.42; N 0.99 2.46 3.81; Si -1.12 -3.00 -3.48; Ni 4.74 0.42 -0.23; N 2.89 0.13 3.79; Ta 0.63 4.12 2.36; N -1.98 2.15 3.81; Ni -4.18 2.34 0.39; N -1.15 -2.79 3.78; N 1.80 -2.50 3.76; Si -4.33 1.49 -1.65; N -3.05 -0.49 3.81; Ni 2.12 -4.53 -0.05; Ta -2.28 3.82 2.39; Ta 4.49 -0.56 2.29; Si -3.64 -1.14 -3.42; Ta 3.41 -3.17 2.31; Ni -5.35 0.13 0.04; Si -1.85 -0.25 -5.07; Ta -0.35 1.49 5.22; Si 0.69 1.63 -5.16; Ni -0.19 -1.77 -5.20; Ta 1.54 -0.85 5.21; Ni 4.89 -1.70 -1.89; Ta -1.42 -1.15 5.21; Si -3.61 4.48 0.22; Si -1.85 5.28 -1.57; Ni 4.83 0.35 -3.59; Si 3.90 -3.00 -3.53; Ta 2.62 1.79 5.23; Ni 2.24 -4.54 -3.53; Si 3.21 -0.26 -5.28; N -0.91 4.82 3.84; Ni 2.35 -2.44 -5.26; Ta 0.47 -3.48 5.19; Ni -0.20 3.82 -4.99; Si 4.41 -4.47 0.24; Ni -5.38 0.32 -3.29; Ni -2.74 -2.43 -5.15; Ta -3.31 1.19 5.25; Si 6.28 -1.17 0.11; Ni -2.77 3.14 -4.91; N 4.81 -2.20 3.75; N -4.93 1.90 3.82; Si -3.75 4.35 -3.17; Si 0.68 -3.97 -5.26; N -0.06 -0.17 6.65; Ta 2.37 -5.76 2.36; Ta 0.72 4.12 5.24; Ni -5.35 3.77 -1.49; Ta -6.26 0.91 2.38; Ta -5.22 3.64 2.36; Ni -0.34 0.36 -6.78; Si 3.17 -5.76 -1.81; Si -6.38 2.43 0.20; Ta -2.23 3.83 5.26; Si -4.49 1.64 -4.95; Ta 4.51 -0.55 5.20; N 5.86 0.42 3.76; Ta 3.44 -3.18 5.20; Si 5.56 -3.91 -1.78; N -3.85 4.53 3.85; N 1.02 2.48 6.67; Si 1.36 -1.19 -6.95; Si -1.19 2.57 -6.62; N 3.73 -4.84 3.81; Ni -2.91 6.59 0.04; N 2.90 0.13 6.65; N -1.95 2.18 6.68; N -1.13 -2.80 6.65; Ni -2.88 1.06 -6.63; N 1.82 -2.51 6.64; N -3.02 -0.46 6.68; Ni 2.22 1.00 -6.94; Ni 4.89 -1.77 -5.20; Ta 6.46 -2.86 2.26; Si 6.51 -1.17 -3.46; Si -1.91 5.31 -4.89; Si -6.29 2.51 -3.16; Ni 3.50 -6.70 0.29; Si -1.20 -3.07 -6.85; Si -3.74 -1.11 -6.69; Ta -4.07 6.17 2.39; Ni -2.88 6.56 -3.20; Ni 4.73 -5.22 -3.46; Ni 7.30 -2.44 -1.65; Ta 5.35 -5.50 2.39; Ni -5.36 5.99 0.18; Ta 2.36 -5.82 5.22; Ni -5.36 3.78 -4.86; Ta -5.18 3.55 5.26; Ni 6.72 -4.70 0.11; Ta -6.26 0.91 5.27; Ta -0.32 1.50 8.09; Ta 1.55 -0.84 8.09; N -0.87 4.81 6.70; Ta -1.40 -1.14 8.10; Ni 4.82 0.32 -6.90; Si 3.20 -5.83 -5.18; Ni -7.20 4.45 0.36; N 4.79 -2.20 6.64; N -4.91 1.89 6.71; Si 3.99 -3.06 -6.91; Ni -5.46 0.37 -6.60; Ni 2.30 -4.55 -6.92; Si -4.56 7.15 -1.56; Si 5.73 -3.95 -5.10; Si 0.48 1.70 -8.45; Ni -5.46 5.85 -3.24; Si -2.01 -0.17 -8.46; Ni -0.37 -1.79 -8.51; Ta 2.63 1.79 8.10; Ni -7.98 3.11 -1.59; Si -3.74 4.42 -6.53; Ta 6.41 -2.88 5.20; Ta 0.48 -3.48 8.09; N 7.78 -1.90 3.78; Ta -3.29 1.20 8.14; N 5.86 0.43 6.65; N -7.84 1.59 3.85; N -6.80 4.26 3.83; N 6.70 -4.53 3.81; N -3.83 4.53 6.71; Ni 4.74 -7.46 -1.72; N 3.71 -4.84 6.66; Si -7.10 5.36 -1.64; Ta -8.11 3.23 2.37; Ta -4.10 6.20 5.27; Si 5.88 -6.96 0.21; Ta 0.75 4.13 8.14; Ni -0.29 3.95 -8.26; Si 8.53 -3.41 0.10; Ni 7.26 -4.56 -3.31; Ni -2.80 3.18 -8.17; Si 3.23 -0.28 -8.64; Ni -2.92 -2.37 -8.45; Ta -2.21 3.84 8.14; Ta 4.51 -0.55 8.09; Ta 5.33 -5.52 5.24; Ni 2.39 -2.43 -8.65; Ni 7.42 -2.45 -5.08; Ta 3.43 -3.18 8.08; Si 0.69 -3.94 -8.58; Si -6.35 2.54 -6.54; N -0.01 -0.15 9.51; Si 6.53 -1.18 -6.84; Si -4.50 1.64 -8.24; Ta -7.06 5.97 2.37; N -5.68 6.89 3.84; Si -4.49 7.16 -4.88; Ni -7.92 3.11 -4.83; Si 6.36 -6.77 -3.24; Ni 4.86 -5.24 -6.78; N 1.06 2.49 9.53; N 5.64 -7.18 3.84; N -1.91 2.15 9.52; N 2.89 0.14 9.52; N -1.13 -2.80 9.52; N 1.82 -2.51 9.51; N -2.99 -0.47 9.55; Si 8.94 -3.08 -3.36; Ni 4.97 -1.83 -8.54; Si -7.07 5.28 -4.91; Ta 9.47 -2.58 2.38; Si -2.02 5.43 -8.30; Ni 4.86 -7.37 -5.03; Ni -0.61 0.63 -10.15; Ta -8.13 3.27 5.26; Ta 2.36 -5.82 8.12; Ni 1.90 0.97 -10.07; Ta -5.17 3.55 8.16; Ta -6.25 0.91 8.16; Si 1.05 -1.21 -10.21; Ni -5.45 5.87 -6.54; Ni -8.01 1.02 -6.52; N 7.74 -1.91 6.67; N -6.78 4.24 6.70; Si -1.30 2.94 -9.93; Ni -5.33 3.78 -8.14; N -7.86 1.60 6.71; N 6.68 -4.54 6.67; Ni -3.03 1.26 -9.99; Ta -7.05 5.91 5.25; Si -1.51 -3.16 -10.12; Ta 6.40 -2.88 8.10; N -0.84 4.80 9.57; Si -3.87 -0.97 -10.09; N 4.77 -2.20 9.50; Si 3.35 -5.91 -8.48; Ni 7.35 -4.60 -6.63; N -4.90 1.87 9.60; Ta -0.29 1.52 10.93; Ta -4.10 6.19 8.16; Ta 9.36 -2.59 5.25; Ta -1.33 -1.13 10.97; Ta 5.32 -5.52 8.10; Ta 1.58 -0.89 11.01; N -5.70 6.89 6.70; N 5.88 0.42 9.53; N 3.69 -4.83 9.51; N -3.85 4.53 9.60; Ni 4.88 0.38 -10.19; Si 6.07 -4.20 -8.60; Ni 2.42 -4.59 -10.09; Si -3.95 3.67 -10.05; Ni -5.59 0.56 -9.93; Ta 2.62 1.80 10.98; Si 4.16 -3.14 -10.19; Si 6.51 -6.81 -6.59; Ta 0.48 -3.53 10.96; Ta -3.26 1.22 11.02; Ni 7.54 -2.47 -8.43; Si 9.02 -3.11 -6.67; Si -4.49 7.01 -8.27; Ta -2.24 3.78 10.98; Ni -7.89 3.09 -8.27; Ta 0.81 4.17 11.08; Ta 4.45 -0.53 10.99; Ta 3.42 -3.19 10.93; Ta -8.13 3.26 8.15; Si -6.98 5.27 -8.22; Ni 4.97 -7.45 -8.20; Si 6.58 -1.18 -10.15; Si -6.37 2.82 -10.03; Ta -7.05 5.91 8.14; N 7.74 -1.90 9.56; N -9.73 3.95 6.69; N -6.78 4.25 9.57; N -7.84 1.59 9.58; N 6.68 -4.53 9.53; Ni 4.99 -5.52 -10.09; Ni -5.35 5.63 -9.97; Ta 9.36 -2.59 8.14; Ta 2.36 -5.82 11.05; Ta -6.29 0.83 11.05; Ta -5.22 3.56 11.07; Ni -8.10 1.08 -9.97; Ta 6.34 -2.87 10.96; N -5.71 6.89 9.59; Ta 5.28 -5.46 10.93; Ta -4.17 6.24 11.07; Si 8.49 -3.72 -10.11; Ni 7.48 -5.88 -10.26; Ta -8.13 3.26 11.02; N -9.74 3.96 9.55; Si 6.06 -7.94 -10.14; Ta -7.10 5.93 11.01; Ta 9.36 -2.58 11.07"}, "run_times": ["relaxations with the learned potential PET-MAD, which propose the guest's sites, 3 runs (96 to 277 atoms): 132 to 842 s each on 16 vCPUs (AMD EPYC, Intel Xeon).", "r²SCAN relaxation, 2 runs (96 atoms): 123 to 144 s each on 8 vCPUs (AMD EPYC, AMD EPYC 9755).", "r²SCAN single point, with a search for lower electronic states, in the DFT code, 2 runs (96 atoms): 399 to 654 s each on 8 vCPUs (AMD EPYC).", "PBEsol stresses of the perfect crystal, for its lattice, in the DFT code (8 atoms): 54 s on 16 vCPUs (AMD EPYC).", "PBEsol single point, with a search for lower electronic states, in the DFT code, 2 runs (96 atoms): 299 to 303 s each on 8 vCPUs (AMD EPYC, AMD EPYC 9755).", "RPBE stresses of the perfect crystal, for its lattice, in the DFT code (8 atoms): 49 s on 16 vCPUs (AMD EPYC).", "RPBE single point, with a search for lower electronic states, in the DFT code, 2 runs (96 atoms): 293 to 328 s each on 8 vCPUs (AMD EPYC, Intel Xeon 6975P-C).", "r²SCAN relaxation, 13 runs (277 atoms): 625 to 1,989 s each on 16 vCPUs (AMD EPYC, AMD EPYC 9755, Intel Xeon).", "r²SCAN single point, with a search for lower electronic states, in the DFT code, 2 runs (277 atoms): 90 to 620 s each on one H200.", "r²SCAN relaxation, 14 runs (277 atoms): 23 to 57 s each on one H100.", "r²SCAN single point, with a search for lower electronic states, in the DFT code, 10 runs (277 atoms): 89 to 964 s each on one H100.", "PBEsol single point, with a search for lower electronic states, in the DFT code, 4 runs (277 atoms): 43 to 87 s each on one H100.", "PBEsol single point, with a search for lower electronic states, in the DFT code, 2 runs (277 atoms): 42 to 70 s each on one H200.", "RPBE single point, with a search for lower electronic states, in the DFT code, 4 runs (277 atoms): 48 to 103 s each on one H100.", "RPBE single point, with a search for lower electronic states, in the DFT code, 2 runs (277 atoms): 54 to 83 s each on one H200.", "r²SCAN relaxation (277 atoms): 28 s on one H200."]}